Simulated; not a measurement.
{"material": "amorphous Nb₀.₈Zr₀.₂O₂.₄ on GaN", "family": "amorphous insulators on GaN and silicon carbide", "design": {"channel": "GaN", "host": "Nb", "guest": "Zr", "share": 0.2, "nitrogen": 0}, "what": "one periodic stack of amorphous Nb₀.₈Zr₀.₂O₂.₄ and GaN(0001), with two interfaces", "formula": "Ga120Nb24Zr6H18N120O81", "method": "Quenched from the melt with the learned potential PET-MAD, and partly relaxed in r²SCAN with the channel's inner planes held. The barriers use this stack's line-up, HSE06 edges for the channel, and dielectric-dependent PBE0 edges for the vibrating glass. The channel is two mirrored halves, whose backs are capped with hydrogen and face each other across a gap.", "check_against_measurements": {"summary": "Barriers for holes were compared with 18 photoemission values from three groups, mostly of simple oxides on GaN. A change of insulator within one group's values was 0.63 eV off, against 1.03 eV for predicting no change, but among the metal oxides alone it was hardly better than predicting no change. Barriers for electrons failed the same check (1.6 eV off, no better than no change), and oxynitrides, the interface's own dipole and the other properties are unchecked.", "properties": {"barrier for holes": {"bar": "missed, with an error in a change of 0.63 eV, where 0.5 was allowed and predicting no change gives 1.03", "least_change_taken_as_resolved": "0.65 eV"}}, "failed": {"barrier for electrons": "an error in a change of 1.63 eV, against a bar of 0.50 and 1.60 for predicting no change"}}, "known_limit": "Against 12 measured cases on GaN and SiC, ten of this method's conduction edges were within about 0.8 eV, as often high as low. MgO's was about 3 eV too low, and that of an oxide of Al and Ti 1.5 eV too high. So a change in the barrier for electrons between insulators was no better than predicting none.", "caveats": ["By our own rule, a cell is partly crystallised if its cations' strongest Bragg peak is over half a perfect crystal's. Glassy ones have 0.15 to 0.4 of it, and some lie between.", "The hybrid's gaps of these glasses can miss those of real films by about 2 eV either way. Silica's is 9.9 eV against a measured 8.9 (Afanas'ev and Stesmans, 2000), and MgO's barriers on GaN are 2.3 eV for holes and 0.1 for electrons, against a measured 1.2 and 2.8 (Supardan and colleagues, 2019)."], "quench_ps": 13.8, "partly_crystallised": false, "strongest_bragg_peak_of_the_cations": 0.302, "barriers_ev": {"electrons": 1.16, "holes": 0.806}, "r2scan_gap_at_one_k_point_ev": 2.293, "largest_force_left_ev_angstrom": 0.129, "structure_from_learned_potential": {"lattice_angstrom": [[9.567, 5.524, 0.0], [-9.567, 5.524, 0.0], [0.0, 0.0, 49.667]], "sites_fractional": [["Ga", 0.0012, 0.5, 0.5655], ["Ga", 0.1741, 0.8359, 0.5641], ["Ga", 0.0034, 0.0061, 0.5656], ["Ga", 0.1703, 0.3369, 0.5652], ["Ga", 0.3388, 0.6681, 0.5644], ["Ga", 0.3346, 0.1673, 0.5647], ["Ga", 0.5007, 0.5014, 0.5644], ["Ga", 0.6734, 0.8358, 0.5642], ["Ga", 0.5029, 0.0054, 0.5626], ["Ga", 0.6715, 0.331, 0.566], ["Ga", 0.836, 0.6667, 0.5639], ["Ga", 0.8302, 0.1622, 0.5653], ["N", 0.1685, 0.6644, 0.552], ["N", 0.3355, 0.004, 0.5505], ["N", 0.1694, 0.1707, 0.5522], ["N", 0.3365, 0.5019, 0.5513], ["N", 0.5052, 0.8357, 0.5521], ["N", 0.5048, 0.3351, 0.5533], ["N", 0.6693, 0.6668, 0.5515], ["N", 0.8369, 0.0011, 0.5511], ["N", 0.6702, 0.1686, 0.5507], ["N", 0.8365, 0.5005, 0.5522], ["N", 0.004, 0.8365, 0.5535], ["N", 0.9985, 0.3314, 0.5532], ["Ga", 0.1666, 0.6659, 0.5127], ["Ga", 0.3335, 0.0008, 0.512], ["Ga", 0.1668, 0.1673, 0.5129], ["Ga", 0.3336, 0.5001, 0.5124], ["Ga", 0.5008, 0.8334, 0.5126], ["Ga", 0.501, 0.3334, 0.5132], ["Ga", 0.6668, 0.6667, 0.5124], ["Ga", 0.8339, 0.0004, 0.5125], ["Ga", 0.6677, 0.1673, 0.5122], ["Ga", 0.8337, 0.4995, 0.5128], ["Ga", 0.0007, 0.8343, 0.5131], ["Ga", 0.9995, 0.3328, 0.5133], ["N", 0.0, 0.5, 0.4997], ["N", 0.1667, 0.8333, 0.4997], ["N", 0.0, 0.0, 0.4997], ["N", 0.1667, 0.3333, 0.4997], ["N", 0.3333, 0.6667, 0.4997], ["N", 0.3333, 0.1667, 0.4997], ["N", 0.5, 0.5, 0.4997], ["N", 0.6667, 0.8333, 0.4997], ["N", 0.5, 0.0, 0.4997], ["N", 0.6667, 0.3333, 0.4997], ["N", 0.8333, 0.6667, 0.4997], ["N", 0.8333, 0.1667, 0.4997], ["Ga", 0.0, 0.5, 0.4603], ["Ga", 0.1667, 0.8333, 0.4603], ["Ga", 0.0, 0.0, 0.4603], ["Ga", 0.1667, 0.3333, 0.4603], ["Ga", 0.3333, 0.6667, 0.4603], ["Ga", 0.3333, 0.1667, 0.4603], ["Ga", 0.5, 0.5, 0.4603], ["Ga", 0.6667, 0.8333, 0.4603], ["Ga", 0.5, 0.0, 0.4603], ["Ga", 0.6667, 0.3333, 0.4603], ["Ga", 0.8333, 0.6667, 0.4603], ["Ga", 0.8333, 0.1667, 0.4603], ["N", 0.1667, 0.6667, 0.4474], ["N", 0.3333, 1.0, 0.4474], ["N", 0.1667, 0.1667, 0.4474], ["N", 0.3333, 0.5, 0.4474], ["N", 0.5, 0.8333, 0.4474], ["N", 0.5, 0.3333, 0.4474], ["N", 0.6667, 0.6667, 0.4474], ["N", 0.8333, 1.0, 0.4474], ["N", 0.6667, 0.1667, 0.4474], ["N", 0.8333, 0.5, 0.4474], ["N", 0.0, 0.8333, 0.4474], ["N", 1.0, 0.3333, 0.4474], ["Ga", 0.1667, 0.6667, 0.408], ["Ga", 0.3333, 1.0, 0.408], ["Ga", 0.1667, 0.1667, 0.408], ["Ga", 0.3333, 0.5, 0.408], ["Ga", 0.5, 0.8333, 0.408], ["Ga", 0.5, 0.3333, 0.408], ["Ga", 0.6667, 0.6667, 0.408], ["Ga", 0.8333, 1.0, 0.408], ["Ga", 0.6667, 0.1667, 0.408], ["Ga", 0.8333, 0.5, 0.408], ["Ga", 0.0, 0.8333, 0.408], ["Ga", 1.0, 0.3333, 0.408], ["N", 0.0, 0.5, 0.3952], ["N", 0.1667, 0.8333, 0.3952], ["N", 0.0, 0.0, 0.3952], ["N", 0.1667, 0.3333, 0.3952], ["N", 0.3333, 0.6667, 0.3952], ["N", 0.3333, 0.1667, 0.3952], ["N", 0.5, 0.5, 0.3952], ["N", 0.6667, 0.8333, 0.3952], ["N", 0.5, 0.0, 0.3952], ["N", 0.6667, 0.3333, 0.3952], ["N", 0.8333, 0.6667, 0.3952], ["N", 0.8333, 0.1667, 0.3952], ["Ga", 0.0, 0.5, 0.3557], ["Ga", 0.1667, 0.8333, 0.3557], ["Ga", 0.0, 0.0, 0.3557], ["Ga", 0.1667, 0.3333, 0.3557], ["Ga", 0.3333, 0.6667, 0.3557], ["Ga", 0.3333, 0.1667, 0.3557], ["Ga", 0.5, 0.5, 0.3557], ["Ga", 0.6667, 0.8333, 0.3557], ["Ga", 0.5, 0.0, 0.3557], ["Ga", 0.6667, 0.3333, 0.3557], ["Ga", 0.8333, 0.6667, 0.3557], ["Ga", 0.8333, 0.1667, 0.3557], ["N", 0.1667, 0.6667, 0.3429], ["N", 0.3333, 1.0, 0.3429], ["N", 0.1667, 0.1667, 0.3429], ["N", 0.3333, 0.5, 0.3429], ["N", 0.5, 0.8333, 0.3429], ["N", 0.5, 0.3333, 0.3429], ["N", 0.6667, 0.6667, 0.3429], ["N", 0.8333, 1.0, 0.3429], ["N", 0.6667, 0.1667, 0.3429], ["N", 0.8333, 0.5, 0.3429], ["N", 0.0, 0.8333, 0.3429], ["N", 1.0, 0.3333, 0.3429], ["H", 0.3333, 1.0, 0.3223], ["H", 0.1667, 0.1667, 0.3223], ["H", 0.3333, 0.5, 0.3223], ["H", 0.5, 0.8333, 0.3223], ["H", 0.6667, 0.6667, 0.3223], ["H", 0.6667, 0.1667, 0.3223], ["H", 0.8333, 0.5, 0.3223], ["H", 0.0, 0.8333, 0.3223], ["H", 1.0, 0.3333, 0.3223], ["Ga", 0.9974, 0.501, 0.9984], ["Ga", 0.1678, 0.837, 0.9994], ["Ga", 0.0008, 0.0023, 0.0005], ["Ga", 0.1673, 0.3352, 0.9997], ["Ga", 0.3357, 0.6704, 0.0033], ["Ga", 0.3306, 0.1632, 0.0001], ["Ga", 0.4966, 0.4971, 0.9998], ["Ga", 0.667, 0.8353, 0.0], ["Ga", 0.499, 0.9999, 0.0026], ["Ga", 0.6651, 0.332, 0.0019], ["Ga", 0.8337, 0.6731, 0.9987], ["Ga", 0.8336, 0.1701, 0.0025], ["N", 0.1646, 0.6676, 0.012], ["N", 0.3326, 0.0001, 0.0137], ["N", 0.1672, 0.1695, 0.0126], ["N", 0.3336, 0.5002, 0.0135], ["N", 0.5029, 0.8346, 0.0145], ["N", 0.4966, 0.3325, 0.0131], ["N", 0.6626, 0.6651, 0.0119], ["N", 0.8336, 0.0016, 0.0135], ["N", 0.6657, 0.1682, 0.0147], ["N", 0.8323, 0.5041, 0.0117], ["N", 0.001, 0.8349, 0.0129], ["N", 0.0023, 0.338, 0.0125], ["Ga", 0.1656, 0.6669, 0.052], ["Ga", 0.3329, 0.9999, 0.0526], ["Ga", 0.1668, 0.1671, 0.0521], ["Ga", 0.3337, 0.4993, 0.0526], ["Ga", 0.5013, 0.8338, 0.0531], ["Ga", 0.4991, 0.3332, 0.0524], ["Ga", 0.6661, 0.6663, 0.0518], ["Ga", 0.8335, 0.9998, 0.0525], ["Ga", 0.6665, 0.1669, 0.0533], ["Ga", 0.8337, 0.5013, 0.0517], ["Ga", 0.0002, 0.8334, 0.052], ["Ga", 0.001, 0.3347, 0.0521], ["N", 0.0, 0.5, 0.0652], ["N", 0.1667, 0.8333, 0.0652], ["N", 0.0, 0.0, 0.0652], ["N", 0.1667, 0.3333, 0.0652], ["N", 0.3333, 0.6667, 0.0652], ["N", 0.3333, 0.1667, 0.0652], ["N", 0.5, 0.5, 0.0652], ["N", 0.6667, 0.8333, 0.0652], ["N", 0.5, 0.0, 0.0652], ["N", 0.6667, 0.3333, 0.0652], ["N", 0.8333, 0.6667, 0.0652], ["N", 0.8333, 0.1667, 0.0652], ["Ga", 0.0, 0.5, 0.1046], ["Ga", 0.1667, 0.8333, 0.1046], ["Ga", 0.0, 0.0, 0.1046], ["Ga", 0.1667, 0.3333, 0.1046], ["Ga", 0.3333, 0.6667, 0.1046], ["Ga", 0.3333, 0.1667, 0.1046], ["Ga", 0.5, 0.5, 0.1046], ["Ga", 0.6667, 0.8333, 0.1046], ["Ga", 0.5, 0.0, 0.1046], ["Ga", 0.6667, 0.3333, 0.1046], ["Ga", 0.8333, 0.6667, 0.1046], ["Ga", 0.8333, 0.1667, 0.1046], ["N", 0.1667, 0.6667, 0.1175], ["N", 0.3333, 1.0, 0.1175], ["N", 0.1667, 0.1667, 0.1175], ["N", 0.3333, 0.5, 0.1175], ["N", 0.5, 0.8333, 0.1175], ["N", 0.5, 0.3333, 0.1175], ["N", 0.6667, 0.6667, 0.1175], ["N", 0.8333, 1.0, 0.1175], ["N", 0.6667, 0.1667, 0.1175], ["N", 0.8333, 0.5, 0.1175], ["N", 0.0, 0.8333, 0.1175], ["N", 1.0, 0.3333, 0.1175], ["Ga", 0.1667, 0.6667, 0.1569], ["Ga", 0.3333, 1.0, 0.1569], ["Ga", 0.1667, 0.1667, 0.1569], ["Ga", 0.3333, 0.5, 0.1569], ["Ga", 0.5, 0.8333, 0.1569], ["Ga", 0.5, 0.3333, 0.1569], ["Ga", 0.6667, 0.6667, 0.1569], ["Ga", 0.8333, 1.0, 0.1569], ["Ga", 0.6667, 0.1667, 0.1569], ["Ga", 0.8333, 0.5, 0.1569], ["Ga", 0.0, 0.8333, 0.1569], ["Ga", 1.0, 0.3333, 0.1569], ["N", 0.0, 0.5, 0.1698], ["N", 0.1667, 0.8333, 0.1698], ["N", 0.0, 0.0, 0.1698], ["N", 0.1667, 0.3333, 0.1698], ["N", 0.3333, 0.6667, 0.1698], ["N", 0.3333, 0.1667, 0.1698], ["N", 0.5, 0.5, 0.1698], ["N", 0.6667, 0.8333, 0.1698], ["N", 0.5, 0.0, 0.1698], ["N", 0.6667, 0.3333, 0.1698], ["N", 0.8333, 0.6667, 0.1698], ["N", 0.8333, 0.1667, 0.1698], ["Ga", 0.0, 0.5, 0.2092], ["Ga", 0.1667, 0.8333, 0.2092], ["Ga", 0.0, 0.0, 0.2092], ["Ga", 0.1667, 0.3333, 0.2092], ["Ga", 0.3333, 0.6667, 0.2092], ["Ga", 0.3333, 0.1667, 0.2092], ["Ga", 0.5, 0.5, 0.2092], ["Ga", 0.6667, 0.8333, 0.2092], ["Ga", 0.5, 0.0, 0.2092], ["Ga", 0.6667, 0.3333, 0.2092], ["Ga", 0.8333, 0.6667, 0.2092], ["Ga", 0.8333, 0.1667, 0.2092], ["N", 0.1667, 0.6667, 0.2221], ["N", 0.3333, 1.0, 0.2221], ["N", 0.1667, 0.1667, 0.2221], ["N", 0.3333, 0.5, 0.2221], ["N", 0.5, 0.8333, 0.2221], ["N", 0.5, 0.3333, 0.2221], ["N", 0.6667, 0.6667, 0.2221], ["N", 0.8333, 1.0, 0.2221], ["N", 0.6667, 0.1667, 0.2221], ["N", 0.8333, 0.5, 0.2221], ["N", 0.0, 0.8333, 0.2221], ["N", 1.0, 0.3333, 0.2221], ["H", 0.3333, 1.0, 0.2426], ["H", 0.1667, 0.1667, 0.2426], ["H", 0.3333, 0.5, 0.2426], ["H", 0.5, 0.8333, 0.2426], ["H", 0.6667, 0.6667, 0.2426], ["H", 0.6667, 0.1667, 0.2426], ["H", 0.8333, 0.5, 0.2426], ["H", 0.0, 0.8333, 0.2426], ["H", 1.0, 0.3333, 0.2426], ["O", 0.5342, 0.9263, 0.7765], ["O", 0.6143, 0.3832, 0.9133], ["O", 0.6894, 0.2305, 0.8725], ["O", 0.9935, 0.0331, 0.6021], ["Nb", 0.2287, 0.9811, 0.9327], ["O", 0.4697, 0.4628, 0.9601], ["Nb", 0.773, 0.9284, 0.8359], ["Zr", 0.881, 0.715, 0.7416], ["O", 0.7055, 0.3172, 0.6018], ["O", 0.1634, 0.6808, 0.6997], ["O", 0.527, 0.3638, 0.8607], ["Nb", 0.3624, 0.8439, 0.6213], ["O", 0.8713, 0.0137, 0.8039], ["O", 0.7776, 0.0708, 0.6488], ["O", 0.5129, 0.9821, 0.9664], ["O", 0.3263, 0.8381, 0.8309], ["Nb", 0.8069, 0.865, 0.6861], ["O", 0.3426, 0.7351, 0.8783], ["O", 0.2396, 0.689, 0.6457], ["Zr", 0.595, 0.8834, 0.7388], ["O", 0.2599, 0.7232, 0.7775], ["Nb", 0.133, 0.7649, 0.6713], ["O", 0.1435, 0.2824, 0.6986], ["O", 0.2614, 0.184, 0.6617], ["O", 0.4675, 0.6145, 0.9158], ["O", 0.6408, 0.7499, 0.7527], ["Nb", 0.2894, 0.8724, 0.866], ["O", 0.6934, 0.8672, 0.9625], ["O", 0.7376, 0.5744, 0.763], ["O", 0.0392, 0.6825, 0.7439], ["Nb", 0.3226, 0.5309, 0.9438], ["O", 0.1846, 0.8658, 0.9628], ["O", 0.191, 0.5425, 0.9209], ["O", 0.9652, 0.614, 0.906], ["Zr", 0.558, 0.5676, 0.774], ["O", 0.1861, 0.4985, 0.7396], ["O", 0.5645, 0.4572, 0.8081], ["O", 0.6705, 0.5083, 0.6441], ["O", 0.1949, 0.3721, 0.9628], ["Nb", 0.3364, 0.1204, 0.6363], ["O", 0.0048, 0.5077, 0.6043], ["O", 0.3849, 0.1706, 0.9155], ["O", 0.3974, 0.0655, 0.8667], ["O", 0.8072, 0.7175, 0.7037], ["O", 0.7925, 0.1137, 0.6015], ["Nb", 0.4207, 0.7952, 0.8005], ["Nb", 0.5011, 0.3181, 0.9438], ["O", 0.236, 0.1489, 0.7236], ["Nb", 0.8634, 0.8739, 0.9408], ["O", 0.6485, 0.8862, 0.881], ["Nb", 0.6664, 0.6372, 0.6215], ["Nb", 0.1337, 0.1101, 0.6933], ["O", 0.9818, 0.5033, 0.9613], ["O", 0.3924, 0.8037, 0.7296], ["O", 0.272, 0.9308, 0.6469], ["O", 0.5943, 0.8841, 0.8284], ["Zr", 0.2245, 0.3345, 0.736], ["O", 0.4162, 0.4382, 0.7495], ["Nb", 0.4954, 0.7143, 0.8833], ["Nb", 0.9245, 0.0464, 0.7674], ["O", 0.6196, 0.0815, 0.916], ["Nb", 0.6653, 0.134, 0.6292], ["O", 0.9547, 0.9853, 0.657], ["Nb", 0.2077, 0.6737, 0.7399], ["Nb", 0.9127, 0.7508, 0.8816], ["O", 0.8871, 0.8745, 0.861], ["Nb", 0.1574, 0.5029, 0.624], ["O", 0.8109, 0.1808, 0.9659], ["O", 0.5048, 0.0175, 0.5993], ["O", 0.4965, 0.5939, 0.8574], ["O", 0.368, 0.6731, 0.9663], ["O", 0.9456, 0.005, 0.7085], ["O", 0.3523, 0.6843, 0.6021], ["O", 0.7878, 0.0563, 0.7487], ["O", 0.818, 0.0153, 0.9221], ["O", 0.6627, 0.8806, 0.6999], ["O", 0.0009, 0.0097, 0.9637], ["Nb", 0.6265, 0.5519, 0.8394], ["O", 0.7952, 0.7472, 0.9096], ["O", 0.5072, 0.533, 0.6016], ["O", 0.8138, 0.6354, 0.6016], ["O", 0.1844, 0.385, 0.6008], ["O", 0.6333, 0.3146, 0.965], ["O", 0.0508, 0.9256, 0.9179], ["O", 0.8531, 0.1008, 0.8549], ["O", 0.7803, 0.3007, 0.6493], ["Zr", 0.7857, 0.1287, 0.8898], ["O", 0.711, 0.8278, 0.6009], ["O", 0.0839, 0.3994, 0.6514], ["O", 0.088, 0.2151, 0.7646], ["O", 0.8331, 0.7244, 0.9632], ["O", 0.2838, 0.8942, 0.9092], ["O", 0.5216, 0.9465, 0.6435], ["O", 0.3356, 0.1554, 0.9626], ["O", 0.9665, 0.6385, 0.6549], ["O", 0.9544, 0.8999, 0.76], ["O", 0.4481, 0.6448, 0.7969], ["Nb", 0.6763, 0.0315, 0.9472], ["O", 0.9124, 0.3161, 0.9087], ["O", 0.7178, 0.7287, 0.8233], ["Zr", 0.8271, 0.4723, 0.6307], ["Nb", 0.5375, 0.2422, 0.8833], ["O", 0.2242, 0.8482, 0.5991], ["O", 0.112, 0.9031, 0.688], ["O", 0.3187, 0.1664, 0.6014], ["O", 0.7175, 0.7843, 0.6489], ["Nb", 0.9994, 0.4925, 0.9242], ["Nb", 0.8453, 0.9807, 0.6264], ["O", 0.518, 0.1872, 0.6428], ["O", 0.1033, 0.8169, 0.8663], ["O", 0.7942, 0.5952, 0.8603]]}, "structure_after_r2scan": {"lattice_angstrom": [[9.567, 5.524, 0.0], [-9.567, 5.524, 0.0], [0.0, 0.0, 49.667]], "sites_fractional": [["Ga", 0.9994, 0.4996, 0.5652], ["Ga", 0.1724, 0.8356, 0.5641], ["Ga", 0.0019, 0.0054, 0.5658], ["Ga", 0.1683, 0.337, 0.5656], ["Ga", 0.3369, 0.6678, 0.5645], ["Ga", 0.3328, 0.1669, 0.5647], ["Ga", 0.4993, 0.5011, 0.5641], ["Ga", 0.6717, 0.835, 0.5644], ["Ga", 0.5014, 0.0039, 0.5626], ["Ga", 0.6697, 0.3297, 0.5658], ["Ga", 0.834, 0.6657, 0.5638], ["Ga", 0.8286, 0.1611, 0.5658], ["N", 0.1672, 0.6646, 0.552], ["N", 0.3345, 0.0037, 0.5506], ["N", 0.1675, 0.1706, 0.5523], ["N", 0.3347, 0.5015, 0.5514], ["N", 0.5038, 0.8348, 0.5521], ["N", 0.5032, 0.3344, 0.5532], ["N", 0.6682, 0.6666, 0.5514], ["N", 0.8355, 0.0006, 0.5514], ["N", 0.669, 0.1672, 0.5509], ["N", 0.8343, 0.4994, 0.552], ["N", 0.0024, 0.8359, 0.5535], ["N", 0.9965, 0.3307, 0.5532], ["Ga", 0.1666, 0.666, 0.5128], ["Ga", 0.3335, 0.0009, 0.5121], ["Ga", 0.1665, 0.1674, 0.513], ["Ga", 0.3332, 0.5001, 0.5125], ["Ga", 0.5008, 0.8334, 0.5127], ["Ga", 0.5008, 0.3333, 0.5133], ["Ga", 0.6667, 0.6668, 0.5124], ["Ga", 0.8337, 0.0005, 0.5127], ["Ga", 0.6677, 0.1672, 0.5123], ["Ga", 0.8334, 0.4995, 0.5128], ["Ga", 0.0004, 0.8343, 0.5132], ["Ga", 0.9991, 0.3325, 0.5134], ["N", 0.0, 0.5, 0.4997], ["N", 0.1667, 0.8333, 0.4997], ["N", 0.0, 0.0, 0.4997], ["N", 0.1667, 0.3333, 0.4997], ["N", 0.3333, 0.6667, 0.4997], ["N", 0.3333, 0.1667, 0.4997], ["N", 0.5, 0.5, 0.4997], ["N", 0.6667, 0.8333, 0.4997], ["N", 0.5, 0.0, 0.4997], ["N", 0.6667, 0.3333, 0.4997], ["N", 0.8333, 0.6667, 0.4997], ["N", 0.8333, 0.1667, 0.4997], ["Ga", 0.0, 0.5, 0.4603], ["Ga", 0.1667, 0.8333, 0.4603], ["Ga", 0.0, 0.0, 0.4603], ["Ga", 0.1667, 0.3333, 0.4603], ["Ga", 0.3333, 0.6667, 0.4603], ["Ga", 0.3333, 0.1667, 0.4603], ["Ga", 0.5, 0.5, 0.4603], ["Ga", 0.6667, 0.8333, 0.4603], ["Ga", 0.5, 0.0, 0.4603], ["Ga", 0.6667, 0.3333, 0.4603], ["Ga", 0.8333, 0.6667, 0.4603], ["Ga", 0.8333, 0.1667, 0.4603], ["N", 0.1667, 0.6667, 0.4474], ["N", 0.3333, 1.0, 0.4474], ["N", 0.1667, 0.1667, 0.4474], ["N", 0.3333, 0.5, 0.4474], ["N", 0.5, 0.8333, 0.4474], ["N", 0.5, 0.3333, 0.4474], ["N", 0.6667, 0.6667, 0.4474], ["N", 0.8333, 1.0, 0.4474], ["N", 0.6667, 0.1667, 0.4474], ["N", 0.8333, 0.5, 0.4474], ["N", 0.0, 0.8333, 0.4474], ["N", 1.0, 0.3333, 0.4474], ["Ga", 0.1667, 0.6667, 0.408], ["Ga", 0.3333, 1.0, 0.408], ["Ga", 0.1667, 0.1667, 0.408], ["Ga", 0.3333, 0.5, 0.408], ["Ga", 0.5, 0.8333, 0.408], ["Ga", 0.5, 0.3333, 0.408], ["Ga", 0.6667, 0.6667, 0.408], ["Ga", 0.8333, 1.0, 0.408], ["Ga", 0.6667, 0.1667, 0.408], ["Ga", 0.8333, 0.5, 0.408], ["Ga", 0.0, 0.8333, 0.408], ["Ga", 1.0, 0.3333, 0.408], ["N", 0.0, 0.5, 0.3952], ["N", 0.1667, 0.8333, 0.3952], ["N", 0.0, 0.0, 0.3952], ["N", 0.1667, 0.3333, 0.3952], ["N", 0.3333, 0.6667, 0.3952], ["N", 0.3333, 0.1667, 0.3952], ["N", 0.5, 0.5, 0.3952], ["N", 0.6667, 0.8333, 0.3952], ["N", 0.5, 0.0, 0.3952], ["N", 0.6667, 0.3333, 0.3952], ["N", 0.8333, 0.6667, 0.3952], ["N", 0.8333, 0.1667, 0.3952], ["Ga", 0.0, 0.5, 0.3557], ["Ga", 0.1667, 0.8333, 0.3557], ["Ga", 0.0, 0.0, 0.3557], ["Ga", 0.1667, 0.3333, 0.3557], ["Ga", 0.3333, 0.6667, 0.3557], ["Ga", 0.3333, 0.1667, 0.3557], ["Ga", 0.5, 0.5, 0.3557], ["Ga", 0.6667, 0.8333, 0.3557], ["Ga", 0.5, 0.0, 0.3557], ["Ga", 0.6667, 0.3333, 0.3557], ["Ga", 0.8333, 0.6667, 0.3557], ["Ga", 0.8333, 0.1667, 0.3557], ["N", 0.1667, 0.6667, 0.3429], ["N", 0.3333, 1.0, 0.3429], ["N", 0.1667, 0.1667, 0.3429], ["N", 0.3333, 0.5, 0.3429], ["N", 0.5, 0.8333, 0.3429], ["N", 0.5, 0.3333, 0.3429], ["N", 0.6667, 0.6667, 0.3429], ["N", 0.8333, 1.0, 0.3429], ["N", 0.6667, 0.1667, 0.3429], ["N", 0.8333, 0.5, 0.3429], ["N", 0.0, 0.8333, 0.3429], ["N", 1.0, 0.3333, 0.3429], ["H", 0.3333, 1.0, 0.3223], ["H", 0.1667, 0.1667, 0.3223], ["H", 0.3333, 0.5, 0.3223], ["H", 0.5, 0.8333, 0.3223], ["H", 0.6667, 0.6667, 0.3223], ["H", 0.6667, 0.1667, 0.3223], ["H", 0.8333, 0.5, 0.3223], ["H", 0.0, 0.8333, 0.3223], ["H", 1.0, 0.3333, 0.3223], ["Ga", 0.9959, 0.498, 0.9978], ["Ga", 0.1668, 0.8345, 0.9999], ["Ga", 0.999, 0.0, 0.0009], ["Ga", 0.1664, 0.3326, 0.9996], ["Ga", 0.3348, 0.6678, 0.0023], ["Ga", 0.33, 0.1613, 0.0001], ["Ga", 0.4955, 0.4941, 0.999], ["Ga", 0.6662, 0.832, 0.9999], ["Ga", 0.4985, 0.9981, 0.0022], ["Ga", 0.6643, 0.3306, 0.0014], ["Ga", 0.8334, 0.6716, 0.9985], ["Ga", 0.832, 0.1668, 0.0017], ["N", 0.1637, 0.6643, 0.0118], ["N", 0.3325, 0.9985, 0.0138], ["N", 0.1668, 0.1674, 0.0127], ["N", 0.3333, 0.4983, 0.0132], ["N", 0.5015, 0.8319, 0.0141], ["N", 0.4963, 0.3307, 0.013], ["N", 0.6618, 0.6624, 0.0118], ["N", 0.8315, 0.9991, 0.0136], ["N", 0.6654, 0.1669, 0.0143], ["N", 0.8318, 0.5024, 0.0115], ["N", 0.0002, 0.8332, 0.0132], ["N", 0.0005, 0.3349, 0.0122], ["Ga", 0.1656, 0.6662, 0.0518], ["Ga", 0.333, 1.0, 0.0526], ["Ga", 0.1669, 0.167, 0.0521], ["Ga", 0.3337, 0.4993, 0.0523], ["Ga", 0.5009, 0.8333, 0.0528], ["Ga", 0.4991, 0.3332, 0.0522], ["Ga", 0.6658, 0.6658, 0.0516], ["Ga", 0.833, 0.9997, 0.0525], ["Ga", 0.6665, 0.1668, 0.053], ["Ga", 0.8337, 0.5011, 0.0515], ["Ga", 0.9999, 0.8332, 0.0521], ["Ga", 0.0006, 0.3342, 0.0519], ["N", 0.0, 0.5, 0.0652], ["N", 0.1667, 0.8333, 0.0652], ["N", 0.0, 0.0, 0.0652], ["N", 0.1667, 0.3333, 0.0652], ["N", 0.3333, 0.6667, 0.0652], ["N", 0.3333, 0.1667, 0.0652], ["N", 0.5, 0.5, 0.0652], ["N", 0.6667, 0.8333, 0.0652], ["N", 0.5, 0.0, 0.0652], ["N", 0.6667, 0.3333, 0.0652], ["N", 0.8333, 0.6667, 0.0652], ["N", 0.8333, 0.1667, 0.0652], ["Ga", 0.0, 0.5, 0.1046], ["Ga", 0.1667, 0.8333, 0.1046], ["Ga", 0.0, 0.0, 0.1046], ["Ga", 0.1667, 0.3333, 0.1046], ["Ga", 0.3333, 0.6667, 0.1046], ["Ga", 0.3333, 0.1667, 0.1046], ["Ga", 0.5, 0.5, 0.1046], ["Ga", 0.6667, 0.8333, 0.1046], ["Ga", 0.5, 0.0, 0.1046], ["Ga", 0.6667, 0.3333, 0.1046], ["Ga", 0.8333, 0.6667, 0.1046], ["Ga", 0.8333, 0.1667, 0.1046], ["N", 0.1667, 0.6667, 0.1175], ["N", 0.3333, 1.0, 0.1175], ["N", 0.1667, 0.1667, 0.1175], ["N", 0.3333, 0.5, 0.1175], ["N", 0.5, 0.8333, 0.1175], ["N", 0.5, 0.3333, 0.1175], ["N", 0.6667, 0.6667, 0.1175], ["N", 0.8333, 1.0, 0.1175], ["N", 0.6667, 0.1667, 0.1175], ["N", 0.8333, 0.5, 0.1175], ["N", 0.0, 0.8333, 0.1175], ["N", 1.0, 0.3333, 0.1175], ["Ga", 0.1667, 0.6667, 0.1569], ["Ga", 0.3333, 1.0, 0.1569], ["Ga", 0.1667, 0.1667, 0.1569], ["Ga", 0.3333, 0.5, 0.1569], ["Ga", 0.5, 0.8333, 0.1569], ["Ga", 0.5, 0.3333, 0.1569], ["Ga", 0.6667, 0.6667, 0.1569], ["Ga", 0.8333, 1.0, 0.1569], ["Ga", 0.6667, 0.1667, 0.1569], ["Ga", 0.8333, 0.5, 0.1569], ["Ga", 0.0, 0.8333, 0.1569], ["Ga", 1.0, 0.3333, 0.1569], ["N", 0.0, 0.5, 0.1698], ["N", 0.1667, 0.8333, 0.1698], ["N", 0.0, 0.0, 0.1698], ["N", 0.1667, 0.3333, 0.1698], ["N", 0.3333, 0.6667, 0.1698], ["N", 0.3333, 0.1667, 0.1698], ["N", 0.5, 0.5, 0.1698], ["N", 0.6667, 0.8333, 0.1698], ["N", 0.5, 0.0, 0.1698], ["N", 0.6667, 0.3333, 0.1698], ["N", 0.8333, 0.6667, 0.1698], ["N", 0.8333, 0.1667, 0.1698], ["Ga", 0.0, 0.5, 0.2092], ["Ga", 0.1667, 0.8333, 0.2092], ["Ga", 0.0, 0.0, 0.2092], ["Ga", 0.1667, 0.3333, 0.2092], ["Ga", 0.3333, 0.6667, 0.2092], ["Ga", 0.3333, 0.1667, 0.2092], ["Ga", 0.5, 0.5, 0.2092], ["Ga", 0.6667, 0.8333, 0.2092], ["Ga", 0.5, 0.0, 0.2092], ["Ga", 0.6667, 0.3333, 0.2092], ["Ga", 0.8333, 0.6667, 0.2092], ["Ga", 0.8333, 0.1667, 0.2092], ["N", 0.1667, 0.6667, 0.2221], ["N", 0.3333, 1.0, 0.2221], ["N", 0.1667, 0.1667, 0.2221], ["N", 0.3333, 0.5, 0.2221], ["N", 0.5, 0.8333, 0.2221], ["N", 0.5, 0.3333, 0.2221], ["N", 0.6667, 0.6667, 0.2221], ["N", 0.8333, 1.0, 0.2221], ["N", 0.6667, 0.1667, 0.2221], ["N", 0.8333, 0.5, 0.2221], ["N", 0.0, 0.8333, 0.2221], ["N", 1.0, 0.3333, 0.2221], ["H", 0.3333, 1.0, 0.2426], ["H", 0.1667, 0.1667, 0.2426], ["H", 0.3333, 0.5, 0.2426], ["H", 0.5, 0.8333, 0.2426], ["H", 0.6667, 0.6667, 0.2426], ["H", 0.6667, 0.1667, 0.2426], ["H", 0.8333, 0.5, 0.2426], ["H", 0.0, 0.8333, 0.2426], ["H", 1.0, 0.3333, 0.2426], ["O", 0.5157, 0.8967, 0.7785], ["O", 0.6057, 0.3675, 0.9118], ["O", 0.6804, 0.2077, 0.8719], ["O", 0.9875, 0.0249, 0.6024], ["Nb", 0.2294, 0.9699, 0.9332], ["O", 0.4681, 0.4557, 0.9599], ["Nb", 0.75, 0.892, 0.835], ["Zr", 0.8546, 0.6915, 0.7412], ["O", 0.6998, 0.3129, 0.6017], ["O", 0.1498, 0.6769, 0.7001], ["O", 0.5087, 0.3291, 0.8589], ["Nb", 0.3542, 0.8421, 0.6217], ["O", 0.8389, 0.9794, 0.8024], ["O", 0.7619, 0.0599, 0.6491], ["O", 0.5089, 0.9791, 0.966], ["O", 0.3034, 0.8125, 0.8314], ["Nb", 0.793, 0.8566, 0.6867], ["O", 0.3285, 0.7136, 0.8781], ["O", 0.2312, 0.6854, 0.6458], ["Zr", 0.5733, 0.862, 0.7392], ["O", 0.2364, 0.7018, 0.7781], ["Nb", 0.121, 0.7598, 0.6714], ["O", 0.1189, 0.2704, 0.6983], ["O", 0.2494, 0.1783, 0.6618], ["O", 0.4512, 0.5897, 0.9138], ["O", 0.6239, 0.7302, 0.7528], ["Nb", 0.2714, 0.8479, 0.8666], ["O", 0.6856, 0.8537, 0.9622], ["O", 0.7118, 0.5458, 0.762], ["O", 0.0141, 0.6606, 0.744], ["Nb", 0.3146, 0.519, 0.943], ["O", 0.1819, 0.857, 0.9635], ["O", 0.1779, 0.522, 0.9203], ["O", 0.9504, 0.5852, 0.904], ["Zr", 0.5362, 0.5441, 0.7737], ["O", 0.1605, 0.4805, 0.7392], ["O", 0.5273, 0.4182, 0.8065], ["O", 0.6646, 0.504, 0.6438], ["O", 0.1915, 0.3614, 0.9627], ["Nb", 0.3246, 0.1155, 0.6362], ["O", 0.9982, 0.5081, 0.6037], ["O", 0.3853, 0.1526, 0.9158], ["O", 0.3862, 0.0391, 0.8672], ["O", 0.79, 0.7049, 0.7031], ["O", 0.7905, 0.1131, 0.6022], ["Nb", 0.3942, 0.7643, 0.8012], ["Nb", 0.4987, 0.3099, 0.9433], ["O", 0.216, 0.1383, 0.7228], ["Nb", 0.8692, 0.8698, 0.9402], ["O", 0.6372, 0.8601, 0.8831], ["Nb", 0.6626, 0.6343, 0.6213], ["Nb", 0.1141, 0.1015, 0.6922], ["O", 0.9746, 0.4882, 0.9608], ["O", 0.3713, 0.7869, 0.731], ["O", 0.2615, 0.9267, 0.6474], ["O", 0.5627, 0.8334, 0.8321], ["Zr", 0.1999, 0.3163, 0.7361], ["O", 0.3938, 0.4223, 0.7483], ["Nb", 0.482, 0.6916, 0.8813], ["Nb", 0.9009, 0.0221, 0.7664], ["O", 0.6108, 0.056, 0.9151], ["Nb", 0.656, 0.1295, 0.6296], ["O", 0.9469, 0.991, 0.6585], ["Nb", 0.1843, 0.6561, 0.7403], ["Nb", 0.8909, 0.7111, 0.8793], ["O", 0.8588, 0.8334, 0.8582], ["Nb", 0.1479, 0.5021, 0.6239], ["O", 0.8059, 0.1661, 0.9651], ["O", 0.5005, 0.0118, 0.5994], ["O", 0.4796, 0.5614, 0.8568], ["O", 0.3597, 0.6635, 0.9652], ["O", 0.9281, 0.9937, 0.7099], ["O", 0.3454, 0.6845, 0.602], ["O", 0.7641, 0.0351, 0.7484], ["O", 0.8152, 0.9997, 0.9217], ["O", 0.6422, 0.8607, 0.7003], ["O", 0.9919, 0.0066, 0.9645], ["Nb", 0.6007, 0.5164, 0.837], ["O", 0.8028, 0.7346, 0.9091], ["O", 0.5043, 0.5304, 0.6012], ["O", 0.8095, 0.6338, 0.6014], ["O", 0.1763, 0.3836, 0.6011], ["O", 0.6335, 0.3128, 0.9645], ["O", 0.0559, 0.9312, 0.9203], ["O", 0.8309, 0.0653, 0.8534], ["O", 0.7688, 0.2941, 0.6497], ["Zr", 0.7746, 0.1031, 0.8889], ["O", 0.703, 0.8251, 0.6012], ["O", 0.0625, 0.3975, 0.6507], ["O", 0.0625, 0.1933, 0.7644], ["O", 0.8365, 0.7198, 0.9629], ["O", 0.2684, 0.8708, 0.9093], ["O", 0.5097, 0.9463, 0.6446], ["O", 0.3357, 0.1507, 0.9627], ["O", 0.9582, 0.6335, 0.654], ["O", 0.9339, 0.8774, 0.7595], ["O", 0.418, 0.6127, 0.7964], ["Nb", 0.6694, 0.0141, 0.9471], ["O", 0.902, 0.292, 0.9083], ["O", 0.6911, 0.6888, 0.8196], ["Zr", 0.8194, 0.4663, 0.6306], ["Nb", 0.5283, 0.2189, 0.8828], ["O", 0.2188, 0.8502, 0.5994], ["O", 0.0929, 0.8949, 0.6871], ["O", 0.3116, 0.1643, 0.6012], ["O", 0.7207, 0.783, 0.6486], ["Nb", 0.9859, 0.4681, 0.9237], ["Nb", 0.8397, 0.9787, 0.6265], ["O", 0.5066, 0.1828, 0.6422], ["O", 0.0834, 0.7942, 0.8662], ["O", 0.7694, 0.5582, 0.8585]]}, "definitions": "The barrier for holes is the channel's valence edge less the insulator's, and that for electrons is the insulator's conduction edge less the channel's. By our own rule, the glass's valence edge passes over one filled level for every 20 anions, which in oxides usually puts it 0.2 to 0.7 eV under the highest, and with nitrogen can put it further. Its conduction edge passes over up to as many empty levels that are spread over fewer than ten atoms.", "run_times": ["r²SCAN and HSE06 on the channel's crystal (4 atoms): 11 s on 16 vCPUs (Intel Xeon).", "melt, quench and vibrations of the glass with PET-MAD, 6 runs (102 atoms): 2,192 to 2,818 s each on 4 vCPUs (AMD EPYC).", "r²SCAN relaxation of the glass in the DFT code, 6 runs (102 atoms): 332 to 921 s each on 16 vCPUs (AMD EPYC, Intel Xeon).", "levels of the glass in the DFT code, once with HSE06 and twice with dielectric-dependent PBE0, 6 runs (102 atoms): 300 to 539 s each on 16 vCPUs (AMD EPYC).", "melt and quench of the insulator on the channel with PET-MAD, 10 runs (279 atoms): 757 to 2,147 s each on 16 vCPUs (AMD EPYC, Intel Xeon).", "r²SCAN relaxation of the stack in the DFT code, 10 runs (369 atoms): 416 to 906 s each on 16 vCPUs (AMD EPYC, Intel Xeon)."]}